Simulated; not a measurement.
{"formula": "CaRhPdGa2", "space_group": "I-4m2", "property": "electric field gradients and quadrupole couplings", "method": {"name": "r²SCAN", "program": "our DFT code", "known_error": "In our tests on 74 crystals, 83 quadrupole couplings of various elements lay typically 10% from the measured ones, and within 25% four times in five, though small ones can be far off."}, "notes": ["The gradients are for atoms at rest. Vzz is the tensor's principal value of largest size. A coupling is the size of eQVzz/h, for the isotope's tabulated quadrupole moment Q (Stone, IAEA, INDC(NDS)-0833, 2021).", "The gradient at Pd is what is left of large parts that cancel. In our repeats of gradients over 0.3 × 10²¹ V/m² that passed our other checks, our DFT code's and VASP's sizes differed by over a quarter at 3 of 36 sites of Pd and 12 of 55 of Pt."], "caution": "Some of these results are doubtful; see the notes after them.", "structure": {"cell": {"a": 4.187, "c": 10.454}, "sites": [["Ca", "2a", 0, 0, 0], ["Rh", "2c", 0, 0.5, 0.25], ["Pd", "2d", 0, 0.5, 0.75], ["Ga", "4e", 0, 0, 0.3757]], "relaxed_in": "r²SCAN", "starting_structure": "a calculated one from the Alexandria database"}, "values": {"sites": {"Ca": {"Vzz_1e21_V_per_m2": -2.29, "asymmetry": 0.0, "isotope": "43Ca", "quadrupole_coupling_size_MHz": 2.25, "highest_NQR_line_MHz": 0.483}, "Rh": {"Vzz_1e21_V_per_m2": 0.78, "asymmetry": 0.0}, "Pd": {"Vzz_1e21_V_per_m2": 4.48, "asymmetry": 0.0, "isotope": "105Pd", "quadrupole_coupling_size_MHz": 71.6, "highest_NQR_line_MHz": 21.5}, "Ga": {"Vzz_1e21_V_per_m2": 1.91, "asymmetry": 0.99, "isotope": "69Ga", "quadrupole_coupling_size_MHz": 7.92, "highest_NQR_line_MHz": 4.56}}}, "ground_state": {"method": "r²SCAN", "program": "our DFT code", "energy_above_hull_meV_per_atom": 8, "magnetic_order": "none"}, "notes_on_the_results": {"notes": ["By Löwdin's projections, Ga's p orbital along the axis of Vzz holds 0.77 electrons, and the two across it 0.78 each on average. These counts move charge from anions to cations, so they compare only between sites with like neighbours, and to about 0.03 electron. In our tests an imbalance of under 0.2 electron followed the gradient poorly.", "At Ca, Rh and Pd, a coarser mesh of k-points may change the gradient by up to a quarter, or by 0.04 × 10²¹ V/m² where it is small.", "Where the asymmetry is near 1, Vzz's sign and axis say little."]}, "run_times": {"this_property": ["Our DFT code, r²SCAN single point with electric field gradients, 2 runs (5 atoms): 23 s (2,025 k-points) and 44 s (4,608 k-points) on 4 vCPUs (AMD EPYC).", "Our DFT code, r²SCAN single point (5 atoms, 972 k-points): 24 s on 4 vCPUs (AMD EPYC).", "Together these used 6.1 vCPU-minutes."]}}